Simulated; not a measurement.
{"material": "amorphous SiO₂/largely crystalline HfO₂ with an oxide layer of 75% Th and 25% B", "family": "dipole layers between amorphous silica and largely crystalline hafnia", "design": {"dopant": "B", "codopant": "Th", "share": 75}, "added_cations_1e14_per_cm2": {"B": 1.81, "Th": 5.44}, "method": "Learned potentials made this structure. NEP89 quenched the two films, and PET-MAD relaxed them, and then, with every mass set to 25 u, melted the middle of the stack at 5000 K, held it at 3200 K for 4.5 ps, cooled it to 1400 K in 9 ps and then to 100 K, and relaxed it. r²SCAN at 500 eV (PAW, Γ point, dipole correction) then relaxed it for up to 12 steps, towards 0.12 eV/Å. Atoms tagged 0 stayed where the potentials put them, and those tagged 2 moved as one body. The undoped stacks' and crystalline oxides' values were calculated beforehand in the DFT code, with the same PAW files. A threshold shift is the vacuum step of a blank, which is the same stack with a layer of HfO₂, less this stack's.", "check_against_measurements": "This method missed its check: for six elements, differences between mean shifts were 0.32 V off, where 0.25 was allowed and predicting no change gives 0.44. That supports a large change's direction, and not its size. The other quantities are unchecked. No measured shift was compared for B. No measured shift was compared for Th.", "limits": "There is no silicon channel, gate metal or fixed charge, and the layer was put at the interface by hand. The potentials have no explicit long-range electrostatics. PET-MAD's energies favour large dipoles more than r²SCAN's do, so it probably exaggerates differences between layers. The slab's free faces can set its gap. The melt's height is fixed by an assumed volume for each oxide, which the added thickness mostly repeats.", "note": "This is one small glass. Its step scatters from glass to glass by 0.6 to 1.2 V, depending on the layer, so only the mean of many is a prediction. A state's shares are as the DFT code divides it among the atoms, and another division would give other shares.", "zero_of_the_shifts": "The blank only adds HfO₂ to HfO₂, which should shift nothing, yet its vacuum step lies 0.26 ± 0.05 V from that of the stack with no layer, for an unknown cause. So the zero of these shifts is unsure by about that much, and those from the blank were mostly more negative than the measured ones.", "threshold_shift_of_all_cells_V": {"mean": -0.376, "standard_error": 0.064, "cells": 128, "mean_from_the_stack_with_no_layer": -0.111}, "r2SCAN": {"vacuum_step_hafnia_less_silica_eV": -1.77, "slab_gap_eV": 3.512, "highest_filled_state_shares": {"O": 0.9, "Si": 0.01, "Hf": 0.01, "Th": 0.08, "B": 0.0}, "lowest_empty_state_shares": {"O": 0.39, "Si": 0.0, "Hf": 0.6, "Th": 0.0, "B": 0.0}, "threshold_shift_V": 0.348, "largest_force_left_eV_per_angstrom": 0.116, "dopants": {"B": {"effective_coordination_number": 2.49, "oxygen_bond_angstrom": 1.319, "share_of_its_oxygens_on_Si": 0.0, "share_of_its_oxygens_on_Hf": 0.8}, "Th": {"effective_coordination_number": 4.9, "oxygen_bond_angstrom": 2.292, "share_of_its_oxygens_on_Si": 0.48, "share_of_its_oxygens_on_Hf": 0.4}}, "Si_O_Si_bridges": 40, "oxygens_on_one_Si": 16, "O_O_bonds": 0}, "structure_from_the_learned_potentials": {"cell_angstrom": [10.5, 10.5, 29.0], "elements": "O O Si O O O O O O Si Si O Si Si Si O O O Si O O O Si O O O Si Si O O Si O O O Si O Si O O Si O O O O O Si O Si O Si Si O O Si Si Si O O O O O Si O O O O Si Si O O O O Hf Hf O Hf O O Hf O Hf O O Hf Hf O Hf O Hf O O O O O O Hf O O O O O Hf O Hf O O Hf Hf O O Hf O O O O O O O O O Hf O O O O Hf O O Hf Hf Hf O O Hf O Hf Hf O O O O O Hf O O O Th Th O O O B Th O O O Th Th O O O O Th O O B O", "tags": "10000100011111010100010000011110100100011101110110011100100100010010101011121212111122212122221111112211112121212221212212112212111122222222112211111111111111111111111", "positions_angstrom": [[5.199, 4.248, 10.002], [2.27, 1.735, 8.206], [4.449, 5.534, 6.009], [8.019, 7.15, 5.016], [8.524, 3.012, 6.241], [8.099, 4.089, 10.525], [5.318, 6.712, 5.268], [0.569, 9.319, 8.456], [6.514, 10.289, 7.506], [2.899, 0.809, 9.429], [9.78, 1.164, 11.982], [6.034, 8.511, 9.673], [2.704, 10.133, 12.251], [3.825, 3.502, 10.577], [6.81, 8.898, 8.324], [10.065, 10.172, 11.405], [5.598, 1.404, 5.643], [8.359, 9.045, 8.946], [6.651, 0.181, 5.908], [6.735, 7.722, 7.214], [9.37, 0.597, 7.66], [2.327, 6.816, 15.205], [8.494, 4.187, 7.353], [1.124, 5.967, 8.132], [9.398, 8.479, 6.707], [2.342, 7.92, 6.985], [1.857, 1.486, 6.619], [9.562, 3.666, 10.04], [3.887, 1.961, 10.048], [4.059, 9.287, 12.163], [7.382, 10.372, 13.19], [7.057, 4.287, 8.054], [2.657, 3.796, 14.555], [2.818, 5.676, 5.915], [5.484, 4.293, 8.398], [8.212, 0.386, 17.883], [4.62, 2.615, 6.141], [8.17, 0.663, 5.472], [8.886, 5.684, 6.937], [6.621, 8.113, 11.166], [7.505, 2.094, 15.724], [5.624, 7.018, 11.838], [1.88, 10.378, 6.387], [6.777, 9.469, 12.01], [0.128, 4.872, 10.353], [1.448, 5.578, 9.702], [4.791, 5.529, 7.604], [7.569, 1.792, 17.323], [6.949, 3.298, 13.424], [1.972, 9.331, 7.62], [1.638, 6.504, 6.665], [9.998, 2.289, 10.808], [2.71, 0.664, 13.516], [4.096, 3.845, 13.763], [9.27, 1.555, 6.337], [6.573, 7.714, 5.594], [1.562, 7.051, 10.35], [0.367, 1.914, 6.06], [4.869, 4.063, 5.409], [3.91, 3.403, 12.191], [4.868, 2.918, 7.743], [9.285, 6.987, 6.055], [3.149, 9.836, 8.612], [4.92, 2.839, 14.819], [9.59, 3.572, 8.381], [6.321, 9.27, 5.122], [6.424, 2.229, 14.483], [9.541, 9.507, 7.963], [2.216, 0.297, 10.822], [3.066, 2.214, 5.822], [2.647, 4.465, 9.965], [0.346, 6.641, 5.664], [4.669, 5.763, 19.4], [5.085, 2.102, 19.517], [2.014, 3.245, 19.028], [3.01, 0.83, 22.447], [3.117, 1.115, 20.342], [8.26, 9.922, 21.968], [5.065, 9.353, 19.867], [6.508, 7.517, 23.981], [3.123, 7.602, 16.796], [3.152, 9.689, 16.509], [10.213, 3.402, 20.004], [8.368, 7.17, 19.207], [10.009, 6.078, 22.458], [3.006, 4.704, 23.932], [8.263, 3.413, 23.554], [9.848, 6.039, 20.293], [4.761, 8.665, 23.552], [0.048, 9.443, 15.801], [1.261, 7.194, 22.165], [4.758, 1.948, 22.161], [4.76, 7.196, 22.163], [3.007, 9.954, 23.915], [0.918, 5.169, 17.828], [8.277, 10.321, 19.816], [4.465, 3.85, 18.823], [4.915, 7.778, 15.358], [0.585, 3.104, 16.075], [8.402, 5.358, 18.294], [10.008, 7.516, 23.981], [3.01, 6.077, 22.458], [9.582, 8.792, 19.592], [1.081, 4.927, 19.828], [0.915, 0.451, 18.182], [9.89, 0.856, 20.39], [6.509, 6.08, 22.455], [9.134, 7.953, 15.205], [10.013, 2.263, 23.974], [6.052, 1.927, 17.817], [8.26, 8.668, 23.553], [6.35, 0.521, 20.31], [8.265, 4.672, 21.975], [1.264, 1.948, 22.156], [1.255, 9.919, 21.967], [6.938, 8.652, 19.575], [6.512, 9.96, 23.924], [1.566, 7.881, 17.97], [4.765, 9.92, 21.969], [10.014, 4.706, 23.932], [1.201, 1.594, 19.754], [3.01, 2.26, 23.981], [7.238, 6.887, 14.94], [6.213, 0.704, 13.962], [4.755, 4.67, 21.975], [4.759, 3.413, 23.556], [9.266, 4.944, 12.906], [6.51, 4.706, 23.926], [0.136, 9.136, 17.815], [8.272, 4.08, 19.91], [9.788, 4.391, 17.022], [6.654, 5.976, 20.153], [8.258, 7.196, 22.164], [10.012, 0.828, 22.448], [6.51, 2.266, 23.977], [1.26, 8.663, 23.552], [6.51, 0.831, 22.449], [3.012, 7.514, 23.984], [10.009, 9.958, 23.923], [8.261, 1.947, 22.161], [8.943, 7.882, 17.336], [2.901, 5.816, 20.313], [1.262, 3.412, 23.554], [1.26, 4.668, 21.973], [2.02, 5.879, 12.57], [8.25, 1.059, 12.507], [3.578, 7.28, 13.063], [2.865, 3.795, 16.932], [10.171, 7.377, 13.646], [1.673, 8.917, 12.696], [4.392, 7.771, 18.956], [3.588, 0.238, 17.257], [1.276, 0.882, 15.084], [8.546, 2.939, 17.956], [0.133, 1.518, 13.344], [3.921, 5.822, 17.438], [10.393, 8.042, 11.494], [7.222, 5.1, 12.24], [4.793, 5.299, 13.717], [8.062, 7.312, 11.23], [3.173, 1.507, 16.891], [8.186, 9.413, 14.232], [0.607, 5.129, 13.966], [4.406, 0.05, 18.394], [6.666, 3.064, 20.226], [6.066, 7.3, 15.148], [9.636, 5.768, 15.674]]}, "structure_after_r2SCAN": {"cell_angstrom": [10.5, 10.5, 29.0], "elements": "O O Si O O O O O O Si Si O Si Si Si O O O Si O O O Si O O O Si Si O O Si O O O Si O Si O O Si O O O O O Si O Si O Si Si O O Si Si Si O O O O O Si O O O O Si Si O O O O Hf Hf O Hf O O Hf O Hf O O Hf Hf O Hf O Hf O O O O O O Hf O O O O O Hf O Hf O O Hf Hf O O Hf O O O O O O O O O Hf O O O O Hf O O Hf Hf Hf O O Hf O Hf Hf O O O O O Hf O O O Th Th O O O B Th O O O Th Th O O O O Th O O B O", "tags": "10000100011111010100010000011110100100011101110110011100100100010010101011121212111122212122221111112211112121212221212212112212111122222222112211111111111111111111111", "positions_angstrom": [[5.14, 4.253, 10.002], [2.27, 1.735, 8.206], [4.449, 5.534, 6.009], [8.019, 7.15, 5.016], [8.524, 3.012, 6.241], [8.032, 4.245, 10.395], [5.318, 6.712, 5.268], [0.569, 9.319, 8.456], [6.514, 10.289, 7.506], [2.87, 0.808, 9.42], [9.521, 1.292, 11.889], [5.923, 8.533, 9.59], [2.465, 10.223, 12.228], [3.726, 3.507, 10.523], [6.81, 8.898, 8.324], [9.86, 10.303, 11.339], [5.598, 1.404, 5.643], [8.363, 9.026, 8.957], [6.651, 0.181, 5.908], [6.735, 7.722, 7.214], [9.37, 0.597, 7.66], [1.852, 6.952, 15.198], [8.494, 4.187, 7.353], [1.124, 5.967, 8.132], [9.398, 8.479, 6.707], [2.342, 7.92, 6.985], [1.857, 1.486, 6.619], [9.509, 3.791, 10.015], [3.864, 1.954, 10.054], [3.838, 9.406, 12.224], [7.095, 10.58, 12.97], [7.057, 4.287, 8.054], [2.225, 3.806, 14.448], [2.818, 5.676, 5.915], [5.484, 4.293, 8.398], [7.628, 0.788, 17.701], [4.62, 2.615, 6.141], [8.17, 0.663, 5.472], [8.886, 5.684, 6.937], [6.41, 8.178, 11.117], [7.082, 2.367, 15.521], [5.374, 7.094, 11.743], [1.88, 10.378, 6.387], [6.51, 9.581, 11.868], [0.052, 5.024, 10.328], [1.431, 5.654, 9.711], [4.791, 5.529, 7.604], [7.006, 2.184, 17.125], [6.489, 3.393, 13.164], [1.972, 9.331, 7.62], [1.638, 6.504, 6.665], [9.924, 2.427, 10.789], [2.33, 0.775, 13.45], [3.696, 3.93, 13.701], [9.27, 1.555, 6.337], [6.573, 7.714, 5.594], [1.631, 7.131, 10.335], [0.367, 1.914, 6.06], [4.869, 4.063, 5.409], [3.65, 3.49, 12.129], [4.868, 2.918, 7.743], [9.285, 6.987, 6.055], [3.149, 9.836, 8.612], [4.526, 2.898, 14.683], [9.59, 3.572, 8.381], [6.321, 9.27, 5.122], [6.015, 2.365, 14.275], [9.541, 9.507, 7.963], [2.067, 0.354, 10.757], [3.066, 2.214, 5.822], [2.579, 4.477, 9.886], [0.346, 6.641, 5.664], [4.085, 6.151, 19.29], [4.47, 2.477, 19.244], [1.367, 3.749, 18.849], [2.377, 1.348, 22.242], [2.462, 1.603, 20.133], [7.626, 10.439, 21.763], [4.524, 9.727, 19.729], [5.875, 8.034, 23.776], [2.64, 7.983, 16.645], [2.649, 10.141, 16.369], [9.563, 3.931, 19.782], [7.819, 7.631, 18.98], [9.376, 6.595, 22.253], [2.372, 5.221, 23.726], [7.63, 3.93, 23.349], [9.246, 6.563, 20.104], [4.128, 9.182, 23.347], [-0.276, 9.706, 15.65], [0.628, 7.711, 21.96], [4.125, 2.466, 21.956], [4.127, 7.713, 21.958], [2.374, 10.471, 23.71], [0.312, 5.695, 17.658], [7.701, 10.76, 19.616], [3.818, 4.252, 18.69], [4.429, 8.128, 15.278], [0.076, 3.602, 15.962], [7.769, 5.804, 18.106], [9.375, 8.033, 23.776], [2.377, 6.594, 22.253], [9.022, 9.255, 19.409], [0.458, 5.441, 19.634], [0.316, 0.908, 17.949], [9.268, 1.359, 20.188], [5.876, 6.598, 22.25], [8.814, 8.245, 15.007], [9.38, 2.781, 23.769], [5.475, 2.341, 17.568], [7.627, 9.185, 23.348], [5.76, 0.96, 20.121], [7.632, 5.19, 21.77], [0.631, 2.465, 21.951], [0.622, 10.437, 21.762], [6.387, 9.078, 19.391], [5.879, 10.477, 23.719], [1.13, 8.327, 17.884], [4.132, 10.438, 21.764], [9.381, 5.223, 23.727], [0.571, 2.077, 19.516], [2.377, 2.778, 23.776], [6.796, 7.398, 14.849], [5.895, 0.836, 13.76], [4.122, 5.187, 21.77], [4.126, 3.93, 23.351], [8.927, 4.924, 12.84], [5.877, 5.224, 23.721], [-0.341, 9.52, 17.665], [7.592, 4.542, 19.719], [9.202, 4.807, 16.904], [6.065, 6.406, 19.994], [7.625, 7.714, 21.959], [9.378, 1.346, 22.243], [5.876, 2.784, 23.772], [0.627, 9.181, 23.347], [5.876, 1.348, 22.244], [2.379, 8.031, 23.779], [9.376, 10.475, 23.718], [7.628, 2.465, 21.956], [8.512, 8.267, 17.15], [2.283, 6.307, 20.132], [0.629, 3.93, 23.349], [0.627, 5.186, 21.768], [1.677, 5.895, 12.523], [7.928, 1.236, 12.198], [3.262, 7.314, 12.85], [2.293, 4.298, 16.804], [9.819, 7.556, 13.445], [1.433, 8.97, 12.546], [3.869, 8.165, 18.805], [3.079, 0.661, 17.159], [0.949, 1.219, 15.031], [7.921, 3.36, 17.786], [-0.273, 1.67, 13.315], [3.428, 6.232, 17.328], [10.215, 8.161, 11.314], [6.96, 5.162, 12.031], [4.328, 5.412, 13.757], [7.846, 7.389, 11.196], [2.674, 1.957, 16.905], [7.97, 9.727, 14.027], [0.19, 5.305, 13.909], [3.888, 0.424, 18.281], [6.011, 3.493, 20.008], [5.622, 7.758, 15.089], [9.073, 6.095, 15.493]]}, "run_times": ["melt and quench of 2 cells with the learned potential PET-MAD, 64 runs (167 atoms): 2,367 to 5,486 s each on 4 vCPUs (AMD EPYC, Intel Xeon).", "r²SCAN relaxation, 128 runs (167 atoms): 151 to 1,305 s each on 16 vCPUs (AMD EPYC, Intel Xeon).", "HSE06 single point, 4 runs (167 atoms): 779 to 1,494 s each on 16 vCPUs (AMD EPYC, Intel Xeon)."]}